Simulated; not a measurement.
{"formula": "Sr6Au5Sb", "space_group": "Immm", "property": "plasma frequency and Fermi velocity", "method": {"name": "r²SCAN", "program": "The DFT code and BoltzTraP2 26.3.1", "known_error": "In our tests on 28 metals, its plasma frequencies missed the measured ones by 13% in the median and were mostly too high, most of all in the magnets Fe and FeSn, at 1.7 and 2.6 times the measured."}, "notes": ["BoltzTraP2 interpolated the bands from 1874 irreducible k-points. The sums over the Fermi surface are at 300 K, without spin–orbit coupling. The plasma frequency is Drude's, unscreened. All electrons are taken to have one mean free path λ, which isn't calculated. Correlations that make electrons heavier are left out."], "values": {"plasma_frequency_eV": 3.23, "rms_fermi_velocity_1e5_m_per_s": 4.88, "resistivity_times_mean_free_path_1e-16_ohm_m2": 25.0, "lowest_plasma_frequency_eV": 2.64, "highest_plasma_frequency_eV": 3.68, "resistivity_times_mean_free_path_along_best_axis_1e-16_ohm_m2": 20.2, "resistivity_times_mean_free_path_along_worst_axis_1e-16_ohm_m2": 35.9}, "structure": {"cell": {"a": 5.409, "b": 7.749, "c": 16.458}, "sites": [["Sr", "4g", 0, 0.2449, 0], ["Sr", "8l", 0, 0.2518, 0.3319], ["Au", "2b", 0, 0.5, 0.5], ["Au", "4i", 0, 0, 0.1657], ["Au", "4j", 0.5, 0, 0.3274], ["Sb", "2c", 0.5, 0.5, 0]], "relaxed_in": "r²SCAN", "starting_structure": "a calculated one from the Alexandria database"}, "ground_state": {"method": "r²SCAN", "program": "dft", "energy_above_hull_meV_per_atom": 66, "magnetic_order": "none"}, "notes_on_the_results": {"notes": ["The plasma frequency is 3.68 eV along b, 3.27 along a and 2.64 along c, with a root mean square of 3.23. On their own k-mesh, these sums have 0.48 states per eV and atom at the Fermi level.", "The resistivity times λ is 20.2 × 10⁻¹⁶ Ω m² along b, 23.3 along a and 35.9 along c, with a harmonic mean of 25.0."]}, "run_times": {"this_property": ["r²SCAN single point with band energies, 10 runs (12 atoms, 135 k-points): from 19 s (bands at 48 k-points) to 95 s (bands at 320 k-points) on 16 vCPUs, summing to 7.2 min.", "BoltzTraP2, band interpolation and Boltzmann transport, 5 runs (12 atoms): from 3 s (5 bands, 48 irreducible k-points) to 17 s (6 bands, 1,874 irreducible k-points) on 4 vCPUs (Intel Xeon), summing to 32 s.", "Together these used 2.0 vCPU-hours."]}}